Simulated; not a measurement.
{"formula": "K2Ag2PaSe4", "space_group": "C2/m", "property": "electric field gradients and quadrupole couplings", "method": {"name": "r²SCAN+rVV10", "program": "dft", "known_error": "In our tests on 74 crystals, none a known magnet or with a U, 83 quadrupole couplings lay typically 10% from the measured ones, but small ones can be far off, and in four salts with nearly degenerate d orbitals Fe's Mössbauer splittings were mostly 1.6 to 3 times too large."}, "notes": ["The gradients are for atoms at rest. Vzz is the tensor's principal value of largest size. A coupling is the size of eQVzz/h, for the isotope's tabulated quadrupole moment Q (Stone, IAEA, INDC(NDS)-0833, 2021). A site's number counts its element's sites in the structure's order.", "Spin–orbit coupling is left out, which can move the gradients at and beside Pa. In our tests it moved some heavy elements' by next to nothing, and Bi's in Bi₂Se₃ by over half.", "The gradients are those of the magnetic state, whose order, uneven filling of the orbitals or slight distortion can give a site a gradient or an asymmetry that the structure's symmetry forbids. Where it makes a site's atoms differ, the largest is given. An NQR line leaves out the hyperfine field of that order, which would split it.", "The remaining notes are on the crystal's structure and ground state.", "Few compounds of Pa have been made, so a missing competing phase is likelier than usual.", "A partly filled 5f shell has several states in r²SCAN, and a calculation can end in one that is up to 0.1 eV per atom above the lowest, with another gap and another ranking of the magnetic orders.", "r²SCAN puts the filled 5f levels of protactinium too high and the empty ones too low, so the real gap may be much wider than r²SCAN's.", "With spin–orbit coupling a gap in r²SCAN+rVV10 is usually too narrow, so it needn't be nearer the real one than the gap without.", "r²SCAN+rVV10 can choose the wrong magnetic order, or give one to a crystal that really has none."], "caution": "Some of these results are doubtful; see the notes after them.", "structure": {"cell": {"a": 15.36, "b": 4.241, "c": 7.889, "beta": 110.69}, "sites": [["K", "4i", 0.1355, 0, 0.5724], ["Ag", "4i", 0.3164, 0, 0.0128], ["Pa", "2a", 0, 0, 0], ["Se", "4i", 0.1967, 0, 0.206], ["Se", "4i", 0.4895, 0, 0.2446]], "relaxed_in": "r²SCAN+rVV10", "starting_structure": "a calculated one from the Alexandria database"}, "values": {"sites": {"K": {"Vzz_1e21_V_per_m2": -0.55, "asymmetry": 0.09, "Vzz_axis": "at 54° to its shortest bond (to Se)", "isotope": "39K", "quadrupole_coupling_size_MHz": 0.799, "highest_NQR_line_MHz": 0.4}, "Ag": {"Vzz_1e21_V_per_m2": -1.17, "asymmetry": 0.89}, "Pa": {"Vzz_1e21_V_per_m2": null}, "Se1": {"Vzz_1e21_V_per_m2": 11.6, "asymmetry": 0.95}, "Se2": {"Vzz_1e21_V_per_m2": 8.36, "asymmetry": 0.28}}}, "ground_state": {"method": "r²SCAN+rVV10", "program": "dft", "energy_above_hull_meV_per_atom": 0, "magnetic_order": "antiferromagnetic"}, "notes_on_the_results": {"notes": ["In 10²¹ V/m², Vzz comes out as +14.6 (asymmetry 0.63) at Pa. That isn't given as a value, since the f shell may be partly filled, and this calculation can't be relied on for which of its orbitals are filled.", "Where the asymmetry is near 1, Vzz's sign and axis say little.", "The remaining notes are on the crystal's structure and ground state.", "The ground state's moments on protactinium are the spins alone, without the orbital moments that spin–orbit coupling brings. The real moments on protactinium, and their order, may be quite different, or they may vanish.", "The ground state's band edges weren't searched for again with spin–orbit coupling, so its gap with that may be too wide."]}, "run_times": {"this_property": ["r²SCAN+rVV10 single point with electric field gradients (18 atoms, 100 k-points, spin-polarised): 13 min on 16 vCPUs (Intel Xeon)."]}}